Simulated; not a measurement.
{"formula": "CsK3Zn2H8", "space_group": "P-3m1", "property": "effective masses", "method": {"name": "r²SCAN without spin–orbit coupling or phonons, as the bare bands' conductivity masses, averaged over each edge's carriers at 300 K", "program": "The DFT code and BoltzTraP2 26.3.1", "known_error": "We have no test on bands as narrow as its holes', whose masses depend strongly on the functional, and whose real carriers often hop as small polarons, while in our tests the electrons' masses of 12 semiconductors were 8% off HSE06's."}, "notes": ["A carrier's mass is the harmonic mean over directions.", "The distance to the next band is the least at one k-point, among the states within 0.1 eV of the edge.", "The remaining notes are on the crystal's structure and ground state.", "The gap in r²SCAN is typically 20 to 30% too narrow, by our tests."], "values": {"electron_mass_mₑ": 0.87, "electron_masses_by_direction_mₑ": {"in the ab plane": 0.8, "along c": 1.1}, "electron_density_of_states_mass_mₑ": 0.85, "effective_density_of_conduction_states_at_300_K_per_cm3": 2e+19, "conduction_bottom_at": "Γ", "distance_to_the_next_conduction_band_eV": 1.63, "hole_mass_mₑ": 3.7, "hole_masses_by_direction_mₑ": {"in the ab plane": 3.6, "along c": 4.0}, "hole_density_of_states_mass_mₑ": 6.1, "effective_density_of_valence_states_at_300_K_per_cm3": 3.8e+20, "valence_top_at": "Γ", "distance_to_the_next_valence_band_eV": 0.11}, "structure": {"cell": {"a": 5.719, "c": 9.799}, "sites": [["Cs", "1a", 0, 0, 0], ["K", "1b", 0, 0, 0.5], ["K", "2d", "1/3", "2/3", 0.2842], ["Zn", "2d", "1/3", "2/3", 0.7039], ["H", "2d", "1/3", "2/3", 0.5382], ["H", "6i", 0.1766, 0.8234, 0.7559]], "relaxed_in": "r²SCAN", "starting_structure": "a calculated one from the Alexandria database"}, "ground_state": {"method": "r²SCAN", "program": "dft", "energy_above_hull_meV_per_atom": 59, "magnetic_order": "none"}, "run_times": {"this_property": ["r²SCAN single point with band energies (14 atoms, 36 k-points, bands at 31 k-points): 13 s on 4 vCPUs (Intel Xeon).", "r²SCAN single point with band energies, 4 runs (14 atoms, 36 k-points): from 4 s (bands at 111 k-points) to 13 s (bands at 186 k-points) on 16 vCPUs, summing to 36 s.", "BoltzTraP2, band interpolation and Boltzmann transport (14 atoms, 6 bands, 296 irreducible k-points): 5 s on 4 vCPUs (AMD EPYC).", "Together these used 11 vCPU-minutes."]}}